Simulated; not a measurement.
{"formula": "SmPdAs", "space_group": "P6_3mc", "property": "electric field gradients and quadrupole couplings", "method": {"name": "r²SCAN", "program": "our DFT code", "known_error": "In our tests on 74 crystals, 83 quadrupole couplings of various elements lay typically 10% from the measured ones, and within 25% four times in five, though small ones can be far off."}, "notes": ["The gradients are for atoms at rest. Vzz is the tensor's principal value of largest size. A coupling is the size of eQVzz/h, for the isotope's tabulated quadrupole moment Q (Stone, IAEA, INDC(NDS)-0833, 2021).", "In our tests on five metals of lanthanides with 4f in the core, each relaxed in both codes, our DFT code's and VASP's gradients at atoms other than the lanthanide and Pt differed by up to a quarter, and small ones and their asymmetries by more.", "Any hyperfine field from the 4f moments of Sm is left out.", "The remaining notes are on the crystal's structure and ground state.", "Sm is calculated as trivalent, with its 4f electrons held in the core, so their moment and levels are left out. Its PAW file is pslibrary's, regenerated with an added f projector that was set by agreement with VASP."], "values": {"sites": {"Sm": {"Vzz_1e21_V_per_m2": null}, "Pd": {"Vzz_1e21_V_per_m2": null}, "As": {"Vzz_1e21_V_per_m2": -5.49, "asymmetry": 0.0, "Vzz_axis": "along c", "isotope": "75As", "quadrupole_coupling_size_MHz": 41.3, "highest_NQR_line_MHz": 20.6}}}, "structure": {"cell": {"a": 4.331, "c": 7.679}, "sites": [["Sm", "2a", 0, 0, 0], ["Pd", "2b", "1/3", "2/3", 0.2371], ["As", "2b", "1/3", "2/3", 0.7628]], "relaxed_in": "r²SCAN", "starting_structure": "a calculated one from the Materials Project"}, "ground_state": {"method": "r²SCAN", "program": "our DFT code", "energy_above_hull_meV_per_atom": 0, "magnetic_order_without_4f_moments": "none"}, "notes_on_the_results": {"notes": ["In 10²¹ V/m², Vzz comes out as −0.07 (asymmetry 0.00) at Sm. That isn't given as a value, since the 4f electrons are frozen as a round shell, which leaves out their own gradient.", "In 10²¹ V/m², Vzz comes out as +15.0 (asymmetry 0.00) at Pd. That isn't given as a value, since it's what is left of large parts that cancel, on which our codes have disagreed.", "By Löwdin's projections, As's p orbital along the axis of Vzz holds 1.39 electrons, and the two across it 1.29 each on average. These counts move charge from anions to cations, so they compare only between sites with like neighbours, and to about 0.03 electron. In our tests an imbalance of under 0.2 electron followed the gradient poorly."]}, "run_times": {"this_property": ["Our DFT code, r²SCAN single point with electric field gradients (6 atoms, 3,971 k-points): 16 s on 16 vCPUs (Intel Xeon).", "Our DFT code, r²SCAN single point with electric field gradients (6 atoms, 2,025 k-points): 36 s on 4 vCPUs (AMD EPYC).", "Our DFT code, r²SCAN single point (6 atoms, 1,008 k-points): 28 s on 4 vCPUs (AMD EPYC).", "Together these used 8.5 vCPU-minutes."]}}